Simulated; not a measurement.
{"material": "amorphous SiO₂/largely crystalline HfO₂ with an oxide layer of 50% In and 50% Sr", "family": "dipole layers between amorphous silica and largely crystalline hafnia", "design": {"dopant": "Sr", "codopant": "In", "share": 50}, "added_cations_1e14_per_cm2": {"In": 3.63, "Sr": 3.63}, "method": "Learned potentials made this structure. NEP89 quenched the two films, and PET-MAD relaxed them, and then, with every mass set to 25 u, melted the middle of the stack at 5000 K, held it at 3200 K for 4.5 ps, cooled it to 1400 K in 9 ps and then to 100 K, and relaxed it. r²SCAN at 500 eV (PAW, Γ point, dipole correction) then relaxed it for up to 12 steps, towards 0.12 eV/Å. Atoms tagged 0 stayed where the potentials put them, and those tagged 2 moved as one body. The undoped stacks' and crystalline oxides' values were calculated beforehand in the DFT code, with the same PAW files. A threshold shift is the vacuum step of a blank, which is the same stack with a layer of HfO₂, less this stack's.", "check_against_measurements": "This method missed its check: for six elements, differences between mean shifts were 0.32 V off, where 0.25 was allowed and predicting no change gives 0.44. That supports a large change's direction, and not its size. The other quantities are unchecked. No measured shift was compared for In. Measured with Sr alone, in other stacks: the most negative of five caps of unknown dose (Kirsch et al., Applied Physics Letters, 2008), whose shifts were 0.25 to 0.6 V in size (Sivasubramani et al., VLSI Symposium 2007).", "limits": "There is no silicon channel, gate metal or fixed charge, and the layer was put at the interface by hand. The potentials have no explicit long-range electrostatics. PET-MAD's energies favour large dipoles more than r²SCAN's do, so it probably exaggerates differences between layers. The slab's free faces can set its gap. The melt's height is fixed by an assumed volume for each oxide, which the added thickness mostly repeats.", "note": "This is one small glass. Its step scatters from glass to glass by 0.6 to 1.2 V, depending on the layer, so only the mean of many is a prediction. A state's shares are as the DFT code divides it among the atoms, and another division would give other shares.", "zero_of_the_shifts": "The blank only adds HfO₂ to HfO₂, which should shift nothing, yet its vacuum step lies 0.26 ± 0.05 V from that of the stack with no layer, for an unknown cause. So the zero of these shifts is unsure by about that much, and those from the blank were mostly more negative than the measured ones.", "threshold_shift_of_all_cells_V": {"mean": -0.814, "standard_error": 0.07, "cells": 127, "mean_from_the_stack_with_no_layer": -0.549}, "r2SCAN": {"vacuum_step_hafnia_less_silica_eV": 0.488, "slab_gap_eV": 2.329, "highest_filled_state_shares": {"O": 0.95, "Si": 0.0, "Hf": 0.05, "Sr": 0.0, "In": 0.0}, "lowest_empty_state_shares": {"O": 0.57, "Si": 0.06, "Hf": 0.02, "Sr": 0.02, "In": 0.33}, "threshold_shift_V": -1.222, "largest_force_left_eV_per_angstrom": 0.136, "dopants": {"In": {"effective_coordination_number": 4.73, "oxygen_bond_angstrom": 2.127, "share_of_its_oxygens_on_Si": 0.53, "share_of_its_oxygens_on_Hf": 0.4}, "Sr": {"effective_coordination_number": 5.95, "oxygen_bond_angstrom": 2.602, "share_of_its_oxygens_on_Si": 0.52, "share_of_its_oxygens_on_Hf": 0.48}}, "Si_O_Si_bridges": 43, "oxygens_on_one_Si": 10, "O_O_bonds": 0}, "structure_from_the_learned_potentials": {"cell_angstrom": [10.5, 10.5, 29.0], "elements": "O O Si O O O O O O O Si O O O Si Si O O Si Si O O Si Si O O Si O Si Si O Si Si Si Si Si O Si Si O Si O Si O O O O O Si O O O O O O Si O O O O O O O Si O O Si O O O O O O Hf Hf Hf O O O Hf O O O O O Hf O O O Hf Hf Hf O O O Hf O O O O O Hf O O O O O O O Hf O O O O Hf O Hf O O Hf Hf O O O Hf O O O O O Hf O Hf Hf Hf Hf O Hf O O O Hf O Hf O O O O O Sr In In O O In In O O Sr Sr Sr O", "tags": "101000101101001011110110100000111000111111111010111100001000001000010111221122212111221111121222212112122121221211111212211122222221111211122221111111111111111111", "positions_angstrom": [[8.505, 8.75, 10.015], [10.096, 2.97, 6.068], [4.484, 1.422, 12.141], [10.276, 7.886, 8.191], [8.275, 9.634, 7.548], [0.673, 5.413, 7.31], [8.34, 5.162, 10.246], [6.567, 9.819, 5.403], [1.057, 6.32, 9.808], [2.2, 3.434, 13.751], [7.968, 6.648, 6.417], [7.248, 5.172, 13.883], [10.433, 0.871, 7.612], [6.603, 4.826, 8.409], [7.845, 9.115, 11.425], [10.237, 1.318, 6.058], [3.785, 3.535, 15.88], [0.995, 5.634, 14.953], [0.996, 4.603, 13.766], [1.317, 4.988, 10.719], [8.426, 7.992, 5.561], [4.672, 4.548, 13.562], [6.003, 5.149, 12.856], [3.906, 7.888, 7.967], [3.758, 7.827, 11.892], [9.047, 0.356, 5.433], [1.273, 0.52, 8.443], [5.052, 3.951, 6.587], [8.095, 9.594, 5.935], [8.754, 8.41, 8.5], [6.126, 4.521, 11.325], [5.293, 7.662, 11.314], [3.127, 2.776, 9.66], [2.573, 0.771, 5.904], [4.541, 2.48, 7.038], [5.128, 10.182, 6.068], [3.685, 0.024, 12.088], [9.179, 2.39, 14.258], [7.599, 1.667, 11.748], [5.996, 1.488, 11.583], [6.728, 5.322, 9.985], [5.983, 6.757, 10.132], [3.744, 3.418, 14.292], [2.6, 4.293, 9.957], [1.355, 5.341, 12.298], [2.347, 10.496, 7.339], [5.84, 6.793, 12.652], [4.578, 6.407, 7.818], [9.177, 3.792, 10.006], [0.124, 3.842, 10.759], [8.555, 8.184, 12.54], [8.349, 2.506, 10.562], [7.896, 7.128, 7.986], [5.435, 1.147, 6.75], [3.135, 2.264, 6.242], [9.962, 4.317, 7.03], [8.253, 0.17, 11.72], [4.354, 2.448, 8.645], [2.32, 7.533, 7.728], [6.473, 6.124, 6.06], [8.878, 5.3, 6.307], [1.109, 0.936, 5.223], [4.033, 8.486, 9.47], [0.96, 6.769, 8.203], [9.624, 3.639, 8.477], [4.681, 8.892, 6.953], [5.628, 5.337, 7.21], [1.837, 1.911, 9.177], [3.78, 10.468, 5.144], [1.061, 10.076, 9.726], [10.176, 3.614, 13.708], [3.526, 2.331, 11.174], [5.863, 5.617, 21.845], [7.118, 2.115, 23.427], [8.529, 6.397, 18.941], [5.316, 1.952, 19.519], [8.586, 5.619, 22.032], [5.863, 2.116, 21.845], [5.826, 0.366, 23.802], [4.604, 8.252, 16.33], [5.824, 7.372, 23.801], [1.938, 10.256, 19.304], [3.007, 7.59, 15.077], [6.09, 2.354, 17.743], [0.571, 3.868, 23.793], [9.702, 7.367, 22.32], [7.896, 2.333, 13.177], [2.994, 8.073, 17.534], [8.809, 8.792, 18.919], [2.949, 3.965, 17.87], [3.473, 8.9, 19.389], [7.12, 9.114, 23.427], [10.128, 0.475, 20.175], [3.338, 2.118, 22.041], [5.866, 9.112, 21.843], [9.7, 3.867, 22.319], [0.572, 0.367, 23.794], [7.665, 10.152, 17.344], [8.588, 9.116, 22.033], [9.94, 7.191, 20.292], [3.377, 2.135, 18.669], [4.45, 7.37, 22.331], [5.233, 9.138, 18.09], [8.267, 7.365, 23.85], [3.012, 3.867, 23.853], [4.432, 5.244, 18.036], [5.824, 3.87, 23.802], [6.917, 7.307, 19.697], [8.265, 3.867, 23.845], [1.862, 9.116, 23.427], [2.056, 4.004, 19.788], [0.57, 7.367, 23.794], [0.36, 8.226, 17.763], [8.486, 2.477, 15.686], [5.548, 5.682, 19.695], [4.894, 3.823, 20.272], [1.506, 1.758, 19.673], [0.614, 5.611, 21.837], [7.164, 4.919, 18.74], [1.864, 5.615, 23.425], [7.119, 5.617, 23.426], [1.872, 7.657, 19.916], [4.462, 0.163, 20.197], [0.639, 2.321, 18.133], [9.701, 0.368, 22.321], [3.335, 9.12, 22.041], [3.011, 0.368, 23.856], [3.336, 5.619, 22.039], [0.61, 2.115, 21.839], [8.267, 0.366, 23.848], [4.452, 0.368, 22.332], [7.056, 0.826, 19.782], [9.065, 8.719, 16.814], [0.281, 9.051, 19.683], [6.926, 9.477, 19.215], [4.452, 3.87, 22.33], [1.344, 9.464, 12.63], [1.048, 5.736, 19.745], [4.664, 9.739, 15.009], [0.612, 9.112, 21.839], [8.584, 2.116, 22.033], [1.864, 2.117, 23.425], [3.01, 7.367, 23.854], [1.475, 7.167, 16.358], [0.173, 8.481, 15.371], [1.601, 5.566, 17.692], [10.066, 1.037, 13.898], [6.222, 9.004, 11.415], [5.918, 6.943, 15.748], [1.095, 1.505, 12.074], [3.203, 9.055, 13.659], [2.486, 9.046, 10.753], [8.122, 9.09, 14.947], [9.79, 4.821, 19.437], [9.928, 9.405, 13.715], [7.36, 7.281, 14.297], [8.492, 6.849, 16.96], [4.421, 7.316, 20.241], [8.707, 2.145, 18.378], [6.392, 0.889, 15.801], [6.35, 4.557, 16.468], [4.386, 2.007, 13.672]]}, "structure_after_r2SCAN": {"cell_angstrom": [10.5, 10.5, 29.0], "elements": "O O Si O O O O O O O Si O O O Si Si O O Si Si O O Si Si O O Si O Si Si O Si Si Si Si Si O Si Si O Si O Si O O O O O Si O O O O O O Si O O O O O O O Si O O Si O O O O O O Hf Hf Hf O O O Hf O O O O O Hf O O O Hf Hf Hf O O O Hf O O O O O Hf O O O O O O O Hf O O O O Hf O Hf O O Hf Hf O O O Hf O O O O O Hf O Hf Hf Hf Hf O Hf O O O Hf O Hf O O O O O Sr In In O O In In O O Sr Sr Sr O", "tags": "101000101101001011110110100000111000111111111010111100001000001000010111221122212111221111121222212112122121221211111212211122222221111211122221111111111111111111", "positions_angstrom": [[8.501, 8.748, 9.989], [10.096, 2.97, 6.068], [4.644, 1.305, 12.055], [10.276, 7.886, 8.191], [8.275, 9.634, 7.548], [0.673, 5.413, 7.31], [8.428, 5.181, 10.206], [6.567, 9.819, 5.403], [1.119, 6.305, 9.796], [2.535, 3.421, 13.74], [7.968, 6.648, 6.417], [7.708, 4.969, 13.707], [10.433, 0.871, 7.612], [6.603, 4.826, 8.409], [8.098, 9.054, 11.501], [10.237, 1.318, 6.058], [4.177, 3.214, 15.868], [1.094, 5.47, 14.895], [1.245, 4.456, 13.703], [1.411, 4.981, 10.7], [8.426, 7.992, 5.561], [5.113, 4.31, 13.658], [6.331, 5.005, 12.86], [3.906, 7.888, 7.967], [4.01, 7.728, 11.862], [9.047, 0.356, 5.433], [1.273, 0.52, 8.443], [5.052, 3.951, 6.587], [8.095, 9.594, 5.935], [8.754, 8.41, 8.5], [6.265, 4.455, 11.287], [5.579, 7.548, 11.523], [3.15, 2.738, 9.671], [2.573, 0.771, 5.904], [4.541, 2.48, 7.038], [5.128, 10.182, 6.068], [3.922, -0.116, 12.001], [9.438, 2.234, 14.189], [7.755, 1.601, 11.726], [6.158, 1.45, 11.509], [6.812, 5.317, 9.977], [6.112, 6.762, 10.187], [4.062, 3.232, 14.288], [2.689, 4.266, 9.966], [1.534, 5.28, 12.276], [2.347, 10.496, 7.339], [6.105, 6.627, 12.766], [4.578, 6.407, 7.818], [9.253, 3.8, 10.02], [0.21, 3.859, 10.729], [9.005, 8.117, 12.427], [8.47, 2.496, 10.566], [7.896, 7.128, 7.986], [5.435, 1.147, 6.75], [3.135, 2.264, 6.242], [9.962, 4.317, 7.03], [8.446, 0.134, 11.68], [4.354, 2.448, 8.645], [2.32, 7.533, 7.728], [6.473, 6.124, 6.06], [8.878, 5.3, 6.307], [1.109, 0.936, 5.223], [4.047, 8.587, 9.384], [0.96, 6.769, 8.203], [9.624, 3.639, 8.477], [4.681, 8.892, 6.953], [5.628, 5.337, 7.21], [1.837, 1.934, 9.15], [3.78, 10.468, 5.144], [1.152, 10.1, 9.758], [10.489, 3.386, 13.567], [3.611, 2.214, 11.138], [6.428, 5.177, 21.663], [7.683, 1.675, 23.244], [9.175, 6.13, 18.565], [5.786, 1.538, 19.38], [9.151, 5.179, 21.85], [6.428, 1.676, 21.662], [6.391, -0.074, 23.619], [5.0, 7.907, 16.172], [6.389, 6.932, 23.619], [2.438, 9.799, 19.072], [3.394, 7.249, 14.904], [6.459, 2.06, 17.594], [1.136, 3.428, 23.611], [10.267, 6.928, 22.137], [8.096, 2.208, 13.174], [3.419, 7.736, 17.388], [9.373, 8.548, 18.741], [3.712, 3.627, 17.912], [4.01, 8.48, 19.25], [7.685, 8.674, 23.244], [10.685, 0.011, 20.064], [3.903, 1.678, 21.858], [6.431, 8.672, 21.661], [10.265, 3.427, 22.136], [1.137, -0.073, 23.612], [8.114, 9.87, 17.193], [9.153, 8.676, 21.85], [10.434, 6.769, 20.119], [3.85, 1.669, 18.543], [5.015, 6.93, 22.149], [5.732, 8.755, 17.892], [8.832, 6.926, 23.667], [3.577, 3.428, 23.671], [5.118, 5.011, 17.88], [6.389, 3.43, 23.619], [7.55, 6.968, 19.426], [8.83, 3.428, 23.663], [2.428, 8.676, 23.244], [2.51, 3.569, 19.632], [1.135, 6.927, 23.612], [0.628, 7.356, 17.706], [8.8, 2.389, 15.632], [6.237, 5.341, 19.521], [5.358, 3.456, 20.002], [1.962, 1.311, 19.484], [1.179, 5.172, 21.655], [7.82, 4.598, 18.466], [2.429, 5.175, 23.243], [7.684, 5.178, 23.244], [2.421, 7.235, 19.761], [5.024, -0.298, 20.014], [0.961, 1.778, 18.02], [10.266, -0.072, 22.138], [3.9, 8.68, 21.858], [3.576, -0.072, 23.674], [3.901, 5.179, 21.857], [1.176, 1.675, 21.656], [8.832, -0.074, 23.666], [5.017, -0.072, 22.15], [7.567, 0.497, 19.565], [9.586, 8.535, 16.679], [0.821, 8.625, 19.571], [7.427, 9.14, 19.04], [5.017, 3.43, 22.147], [1.637, 9.345, 12.607], [1.576, 5.343, 19.533], [5.037, 9.457, 14.904], [1.178, 8.673, 21.656], [9.149, 1.677, 21.85], [2.43, 1.677, 23.243], [3.575, 6.928, 23.672], [1.942, 6.759, 16.284], [0.761, 8.501, 15.425], [2.351, 5.143, 17.511], [10.271, 0.859, 13.836], [6.486, 8.893, 11.659], [6.261, 6.556, 15.618], [1.211, 1.383, 12.0], [3.479, 8.882, 13.65], [2.661, 9.023, 10.762], [8.554, 8.855, 14.859], [10.372, 4.524, 18.96], [10.324, 9.211, 13.705], [7.911, 6.93, 14.477], [8.845, 6.68, 16.552], [5.029, 6.908, 20.051], [9.116, 2.056, 18.226], [6.763, 0.559, 15.71], [6.831, 4.199, 16.274], [4.562, 1.819, 13.598]]}, "run_times": ["melt and quench of 2 cells with the learned potential PET-MAD, 64 runs (162 atoms): 3,182 to 5,678 s each on 4 vCPUs (AMD EPYC, Intel Xeon).", "r²SCAN relaxation, 128 runs (162 atoms): 132 to 921 s each on 16 vCPUs (AMD EPYC, Intel Xeon).", "HSE06 single point, 4 runs (162 atoms): 503 to 770 s each on 16 vCPUs (AMD EPYC)."]}